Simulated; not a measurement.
{"formula": "Ca2ScVO6", "space_group": "P2_1/c", "property": "spin–orbit splittings at the band edges", "method": {"name": "r²SCAN with spin–orbit coupling", "program": "dft", "known_error": "In our tests on 11 semiconductors with no atom heavier than tellurium, r²SCAN's split-off energies were typically 5% under the measured ones (in Carrier and Wei, arXiv:cond-mat/0403409), while its gaps are usually too narrow, and its spin splittings have had only one test against measurement (Sakano et al., arXiv:1205.3005)."}, "notes": ["The bands, and so the gap, were made self-consistent with spin–orbit coupling, with no atom moved.", "The crystal has an inversion, which with time reversal keeps every level twofold, so no band's spins are split.", "The remaining notes are on the crystal's structure and ground state.", "In our tests on thirteen oxides of pentavalent V, the gap in r²SCAN was from 13% narrower than the measured one to 30% wider, and more often wider."], "structure": {"cell": {"a": 5.381, "b": 5.513, "c": 9.353, "beta": 124.89}, "sites": [["Ca", "4e", 0.2607, 0.0487, 0.7495], ["Sc", "2a", 0, 0, 0], ["V", "2d", 0.5, 0, 0.5], ["O", "4e", 0.1796, 0.024, 0.2638], ["O", "4e", 0.2626, 0.6943, 0.0427], ["O", "4e", 0.3545, 0.2199, 0.0462]], "relaxed_in": "r²SCAN", "starting_structure": "a calculated one from the Alexandria database"}, "values": {"r²SCAN_gap_without_the_coupling_eV": 2.07, "r²SCAN_gap_with_the_coupling_eV": 2.06, "valence_top_at": "Γ", "conduction_bottom_at": "Γ", "valence_spin_splitting_meV": 0, "valence_spin_splitting_coefficient_α_eV_Å": 0, "conduction_spin_splitting_meV": 0, "conduction_spin_splitting_coefficient_α_eV_Å": 0}, "ground_state": {"method": "r²SCAN", "program": "dft", "energy_above_hull_meV_per_atom": 59, "magnetic_order": "none"}, "notes_on_the_results": {"notes": ["Without the coupling, neither edge is a threefold level that lies clear of the other bands, so no split-off energy is given."]}, "run_times": {"this_property": ["r²SCAN+SOC single point with band energies (20 atoms, 36 k-points, with a search for the band edges over many further k-points): 18 s on 16 vCPUs (AMD EPYC)."]}}